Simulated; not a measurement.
{"what": "Modifying a surface, as before an etch: added HCl, on bare amorphous Al₂O₃", "coverage": "6 HCl molecules in the cell, which is 5.4 per nm²", "series": "The coverage changes, through 1, 3, 6, 8, 11 and 16 in the cell.", "method": "Plane-wave PAW DFT in our DFT code, with a smooth cutoff centred on 570 eV, a Γ-centred 2×2 mesh, a dipole correction, and Gaussian smearing of 0.02 eV, extrapolated to zero. Slabs and gases were relaxed in r²SCAN+rVV10. RPBE, rev-vdW-DF2 and HSE06 are single points on the r²SCAN+rVV10 structures and lattice, and of those only rev-vdW-DF2 has dispersion. The cell keeps the untreated lattice, so a modified layer can be strained. Energies have no zero-point, thermal or spin–orbit terms, and none is a barrier. Each slab's energy had a search for lower electronic states, spin-polarised ones included (a lighter one in HSE06). Each gas is the lowest of a few shapes, in each functional's own lowest spin, which needn't be the measured ground state.", "starting_surface": "Al₃₆H₆O₅₇, over 110.9 Å². The slab was cut from a glass that the learned potential PET-MAD-S 1.6 quenched from the melt, and that r²SCAN+rVV10 relaxed to zero stress. Its lower part is held, and carries three split water molecules. That potential placed the water, and annealed the slab, and r²SCAN+rVV10 then chose among several forms. This is one patch of 1.1 nm² of one glass, whose sites differ from each other and from other patches'.", "search": "Basin hopping with short anneals, on the learned potentials PET-MAD-XS and PET-MAD-S (1.6), which have no spin, tried 8,768 structures, with the added atoms on the surface, in its bonds and beneath it. From the lowest, 200 more were tried on another learned potential. The lowest structures at a neighbouring coverage (after a further search) and with other added elements were also tried here, first on a learned potential. The structure shown was missed by this coverage's own search, and made from the lowest with another element in the added one's place. The surface's own atoms could move, but none was added or lost. A structure didn't count if a molecule had come off (but for a hydride that hydrogen bonds hold), if two like added atoms had bonded, if one lay among the held atoms, or if it stood over 6 Å above the starting top. DFT calculated 22 of them and relaxed 12, with PET-MAD-S choosing the optimiser's steps. The lowest in this cell needn't be the real surface's form, nor one that it can reach.", "known_errors": "This surface's values haven't been checked against measurements. On elemental metals, r²SCAN+rVV10 overbound 14 measured adatoms by a mean 12% of their bonds (0.41 eV), and RPBE erred by 5%. Against nine measured enthalpies of reactions among main-group gases, the bare electronic energies were off by a mean 2% (0.16 eV) in r²SCAN+rVV10, 8% in RPBE, 5% in rev-vdW-DF2 and 2% in HSE06. Against four of tungsten's fluorides, which also lack spin–orbit coupling, r²SCAN+rVV10 overbound by a mean 7% (0.9 eV). Removal energies haven't been checked against measurements, and aren't etch rates. They can jump by several eV between coverages, with how well the hole heals. Of about 1,600 whose remaining atoms another calculation also reached, a fifth were over 10% lower with the rest in its lowest known form. RPBE's removal energies can be far below the others'. In one test each on Si, TiN and HfO₂, relaxing the slabs in RPBE at its own volume raised them by 1, 5 and 19% (up to 0.65 eV), which closed under a fifth of that difference. A second search, twice as hard and from another seed, ended over 0.05 eV a cell above or below the first in 3 of 78 plain overlayers, and in 33 of 76 rebuilt layers. Those 33 differed by a median 3% of the mean reaction energy (0.04 eV), and four by over 10%. On the same structures and one k-point, VASP differed from our DFT code by a mean 0.7% in both 173 reaction energies (0.01 eV) and 100 removal energies (0.03 eV). Lower structures can still have been missed. A rebuilt layer's shift of levels depends on the structure that its search ended in, which all the methods share. In 76 such layers a second search moved it by a mean 22% (0.24 eV) in r²SCAN+rVV10, and by up to 2 eV, with a change of sign. It moved 78 plain overlayers' shifts by a mean 4%, and seven of those by 0.05 to 0.5 eV.", "lowest_structure_in_r²SCAN+rVV10": "Back bonds broken in the cell: 12. Added atoms that lie beneath a neighbour, other than H on N, O or a halogen: 0. Atoms other than H, N, O, S and halogens that lie over 1.2 Å from the starting places that they best match: 4 Al (up to 4.8 Å; 2 lifted by over 1.5 Å, and at most 2.7). Still whole: 0 of the 6 HCl. New bonds among the surface's own atoms: 12 Al–O.", "reaction_energies_eV (negative is downhill)": [{"reaction": "HCl(g) → HCl(surface, split or whole)", "mean_from_the_starting_surface": {"r²SCAN+rVV10": -1.58, "RPBE": -1.08, "rev-vdW-DF2": -1.43, "HSE06": -1.38}, "methods_on_its_sign": "they agree", "mean_from_3_to_6_in_the_cell": {"r²SCAN+rVV10": -1.13, "RPBE": -0.68, "rev-vdW-DF2": -0.99, "HSE06": -0.97}}], "taking_off_an_atom": {"about": "The energy to take one atom of the surface into the gas, alone or with ligands from within 5 Å. PET-MAD-S ranked up to 12 unlike atoms that have enough within that reach, mostly with only their own and the nearest others, and DFT relaxed what the easiest of those left behind. That had no further search, so each value is an upper bound on its reaction's energy in this cell. A lone atom was taken from a modified site. Bonds and moves are net changes, since a like atom can drop into the hole. Only these products were tried.", "from_this_surface": [{"leaves_as": "AlCl₃(g)", "its_unpaired_electrons_in_r²SCAN+rVV10": 0, "energy_eV": {"r²SCAN+rVV10": 3.72, "RPBE": 2.0, "rev-vdW-DF2": 3.3, "HSE06": 2.93}, "methods_on_the_sign": "they agree", "bonds_cut": {"Al–O": 2, "Al–Cl": 2}, "its_ligands": "It had 2 of its 3 ligands, and took 1 from other atoms.", "atoms_tried": 5, "largest_move_of_the_rest_Å": 1.8, "with_the_rest_in_its_lowest_known_form": {"about": "Another calculation reached a lower structure of the remaining atoms, by taking AlCl₃ off the surface with added HCl (6 in the cell), in another structure of that surface. Getting there from this one may take several hops, which weren't calculated.", "energy_eV": {"r²SCAN+rVV10": 3.51, "RPBE": 2.07, "rev-vdW-DF2": 3.08, "HSE06": 3.04}}}, {"leaves_as": "H₂O(g)", "its_unpaired_electrons_in_r²SCAN+rVV10": 0, "energy_eV": {"r²SCAN+rVV10": 2.97, "RPBE": 1.93, "rev-vdW-DF2": 2.65, "HSE06": 2.58}, "methods_on_the_sign": "they agree", "bonds_cut": {"Al–O": 2, "O–H": 1}, "its_ligands": "It had 1 of its 2 ligands, and took 1 from other atoms.", "atoms_tried": 12, "largest_move_of_the_rest_Å": 0.49, "with_the_rest_in_its_lowest_known_form": {"about": "Another calculation reached a lower structure of the remaining atoms, by taking H₂O off the surface with added HCl (6 in the cell), in another structure of that surface. Getting there from this one may take several hops, which weren't calculated.", "energy_eV": {"r²SCAN+rVV10": 1.86, "RPBE": 1.32, "rev-vdW-DF2": 1.6, "HSE06": 1.84}}}]}, "the_modified_layer": {"about": "All in r²SCAN+rVV10, as means over each group. For the surface's own atoms, two numbers are the values before and after the modification. Bonds are judged by distance. A back bond joins two of the starting surface's atoms, other than H and terminal groups, and counts as broken once it's 25% longer or another atom has gone into it. ICOHP (more negative for a stronger covalent bond, and not a bond energy) and the bond order ICOBI come from our DFT code's own, still provisional projection, and compare only between bonds of the same elements. Bader's charges are left out where their basins are in doubt. Löwdin's depend on the projection, and show only trends.", "added_atoms": [{"atoms": "5 Cl, bonded to 1 Al", "height_over_those_Å": 0.93, "Bader_charge_e": -0.82, "Löwdin_charge_e": -0.31, "Cl–Al": {"length_Å": 2.127, "range_Å": [2.1, 2.17], "ICOHP_eV": -7.1, "ICOBI": 0.84}}, {"atoms": "1 Cl, bonded to 2 Al", "height_over_those_Å": 1.42, "Bader_charge_e": -0.84, "Löwdin_charge_e": -0.27, "Cl–Al": {"length_Å": 2.428, "range_Å": [2.38, 2.47], "ICOHP_eV": -3.71, "ICOBI": 0.41}}, {"atoms": "6 H, bonded to 1 O", "height_over_those_Å": 0.59, "Bader_charge_e": 0.63, "Löwdin_charge_e": 0.41, "H–O": {"length_Å": 0.971, "ICOHP_eV": -9.14, "ICOBI": 0.76}}], "lowest_and_highest_added_atom_over_the_starting_top_Å": [-3.34, 2.64], "mean_distance_to_the_nearest_like_added_atom_Å": {"Cl": 3.52, "H": 3.03}, "the_surface's_atoms": [{"atoms": "3 Al, bonded to 1 Cl of the added atoms", "rise_Å": 0.48, "Bader_charge_e": [2.58, 2.58], "change_of_Löwdin_charge_e": -0.11, "back_bonds_an_atom": {"before": 4.0, "kept": 3.3, "broken": 0.7, "new": {"O": 0.7}}, "kept_back_bonds": {"to": "O", "length_Å": [1.773, 1.812], "ICOHP_eV": [-6.15, -5.53], "ICOBI": [0.582, 0.495]}}, {"atoms": "2 lifted Al, bonded to 2 Cl of the added atoms", "rise_Å": 2.38, "Bader_charge_e": [2.57, 2.53], "change_of_Löwdin_charge_e": -0.25, "back_bonds_an_atom": {"before": 4.0, "kept": 0.0, "broken": 4.0, "new": {"O": 2.0}}}, {"atoms": "5 O, bonded to 1 H of the added atoms", "rise_Å": 0.09, "Bader_charge_e": [-1.72, -1.51], "change_of_Löwdin_charge_e": 0.11, "back_bonds_an_atom": {"before": 2.8, "kept": 1.6, "broken": 1.2, "new": {"Al": 0.6}}, "kept_back_bonds": {"to": "Al", "length_Å": [1.818, 1.844], "ICOHP_eV": [-5.6, -5.28], "ICOBI": [0.5, 0.456]}}, {"atoms": "1 lifted O, bonded to 1 H of the added atoms", "rise_Å": 2.28, "Bader_charge_e": [-1.7, -1.53], "change_of_Löwdin_charge_e": 0.1, "back_bonds_an_atom": {"before": 2.0, "kept": 1.0, "broken": 1.0, "new": {"Al": 1.0}}, "kept_back_bonds": {"to": "Al", "length_Å": [1.726, 1.81], "ICOHP_eV": [-7.02, -5.34], "ICOBI": [0.684, 0.484]}}], "broken_back_bonds_in_the_cell": 12}, "levels_eV": {"about": "The edges are the highest filled and lowest empty levels on the mesh, from the vacuum over the top face. The whole slab's are often states of its untreated back, so the upper half's take only levels with a third or more of their weight above about the starting slab's middle, and can jump by 1 eV or more as a level crosses that share. They are a thin slab's, which may be surface states, and aren't the bulk's ionisation energy or electron affinity.", "edges": {"r²SCAN+rVV10": {"before": {"whole_slab": [-7.21, -2.87], "upper_half": [-7.21, -2.87]}, "after": {"whole_slab": [-7.99, -3.47], "upper_half": [-7.99, -2.64]}}, "HSE06": {"before": {"whole_slab": [-8.04, -2.64], "upper_half": [-8.04, -2.64]}, "after": {"whole_slab": [-8.75, -3.29], "upper_half": [-8.75, -2.55]}}}, "rise_of_the_vacuum_level_over_the_held_atoms'_potential": {"r²SCAN+rVV10": 0.75, "RPBE": 0.8, "rev-vdW-DF2": 0.7, "HSE06": 0.79}}, "other_structures": {"others_that_r²SCAN+rVV10_relaxed_to_within_0.01_to_0.2_eV_a_cell": 0, "some_with_other_sites_or_bonds (which needn't be the next lowest)": [{"r²SCAN+rVV10_energy_above_this_one_eV_a_cell": 0.39, "added_atoms": "6 Cl bonded to 1 Al; 6 H bonded to 1 O. Broken bonds of the surface's own: 7. New ones: 6."}, {"r²SCAN+rVV10_energy_above_this_one_eV_a_cell": 0.52, "added_atoms": "6 H bonded to 1 O; 5 Cl bonded to 1 Al; 1 Cl bonded to 2 Al. Broken bonds of the surface's own: 5. New ones: 5."}, {"r²SCAN+rVV10_energy_above_this_one_eV_a_cell": 1.94, "added_atoms": "5 Cl bonded to 1 Al; 5 H bonded to 1 O; 1 Cl bonded to 1 H; 1 H bonded to 1 Cl. Broken bonds of the surface's own: 0. New ones: 2."}]}, "structure": {"about": "Relaxed in r²SCAN+rVV10, in Cartesian Å, and without its 35 deepest atoms.", "cell": [[10.363, 0.0, 0.0], [-0.074, 10.699, 0.0], [0.0, 0.0, 30.0]], "added": ["Cl 0.12 7.17 14.74", "Cl 4.21 3.20 14.11", "H 1.64 5.80 13.92", "Cl 0.62 2.97 13.55", "Cl 3.94 8.36 13.13", "Cl 9.49 9.98 12.83", "H 9.14 4.04 12.26", "H 7.81 1.02 11.81", "Cl 3.80 0.63 11.51", "H 5.50 9.36 11.44", "H 0.50 2.77 11.33", "H 3.93 8.50 8.75"], "others": ["O 2.28 5.57 13.22", "Al 2.55 3.78 12.98", "Al 10.05 7.93 12.79", "Al 2.65 7.00 12.17", "O 9.04 6.84 11.83", "O 1.06 7.58 11.66", "O 8.61 4.20 11.46", "O 7.10 1.47 11.34", "O 2.71 3.53 11.27", "Al 7.74 5.86 11.10", "O 6.28 4.70 11.06", "O 3.52 6.16 10.88", "O 6.07 9.69 10.73", "O 6.47 7.08 10.70", "Al 6.90 3.10 10.63", "O 0.06 2.56 10.48", "Al 10.28 6.72 10.43", "O 0.68 5.11 10.39", "Al 5.18 5.86 10.29", "Al 5.83 0.65 10.10", "Al 3.66 2.52 10.08", "Al 2.45 4.91 10.01", "O 5.43 2.36 9.92", "Al 6.99 8.49 9.80", "O 8.65 8.84 9.80", "Al 9.60 4.11 9.76", "O 0.98 10.28 9.55", "O 8.74 5.88 9.51", "Al 0.73 1.30 9.49", "O 8.06 3.17 9.26", "O 3.74 4.00 9.13", "O 2.42 1.61 9.11", "Al 10.06 9.23 8.96", "O 0.42 7.58 8.90", "O 2.97 8.67 8.72", "Al 2.70 10.55 8.65", "O 4.59 0.01 8.63", "O 7.07 0.52 8.63", "O 5.28 5.89 8.58", "O 2.35 5.76 8.43", "O 9.83 1.32 8.23", "O 6.24 8.45 8.14", "Al 8.11 1.85 8.09", "Al 1.98 7.35 8.06", "O 10.03 4.48 7.91", "Al 8.88 5.87 7.69", "Al 5.91 10.19 7.68", "Al 4.01 4.95 7.60", "O 9.97 9.60 7.25", "Al 5.88 6.84 7.18", "O 7.27 5.50 7.12", "O 1.94 10.63 6.96", "Al 0.95 4.02 6.78", "Al 0.23 0.58 6.74", "O 4.10 6.63 6.67", "O 2.73 4.05 6.62", "O 7.60 2.53 6.50", "O 9.01 7.10 6.36", "O 1.59 7.61 6.33", "O 0.80 2.33 6.24", "O 5.13 4.17 6.17", "Al 10.31 8.27 6.16", "Al 6.88 4.15 6.11", "O 5.97 10.43 5.97"]}, "beyond_DFT": {"method": "The RPA is exact exchange and the random-phase approximation's correlation on PBEsol's orbitals, in our DFT code, as single points without spin on the r²SCAN+rVV10 structures, and rSE adds renormalised single excitations. The slabs have one shifted k-point, or 2×2 where that needed a large correction, and 10 Å or more of vacuum, and the response a cutoff of 200 eV, with our DFT code's own corrections for the mesh and that cutoff. A 2×2 mesh moved three such energies by at most 2%, and six with large corrections by 1 to 22% (about 0.02 eV at most). 400 eV moved three on Si(100) by about 1%. These values haven't been checked against measurements.", "k_mesh": "1×1", "reaction": "HCl(g) → HCl(surface, split or whole)", "mean_from_the_starting_surface_eV": {"RPA": -1.41, "RPA+rSE": -1.43}}, "run_times": ["r²SCAN+rVV10 relaxation of the starting surface in our DFT code, with other functionals' single points (99 atoms): 1,185 s on 16 vCPUs (Intel Xeon).", "r²SCAN+rVV10 relaxations of a gas in our DFT code, with other functionals' single points, 3 runs (2 to 4 atoms): 64 to 800 s each on 8 vCPUs (AMD EPYC).", "relaxations with the treatment undone, on the learned potential PET-MAD-S (1.6): 42 s on 16 vCPUs (Intel Xeon 6975P-C).", "HSE06 single points in our DFT code, from r²SCAN+rVV10's states (99 atoms): 407 s on 32 vCPUs (Intel Xeon).", "basin hopping on the learned potentials PET-MAD-XS and PET-MAD-S (1.6), 5 runs (111 atoms): 2,300 to 3,042 s each on 16 vCPUs (AMD EPYC, Intel Xeon).", "random changes to structures, with no calculation: 7 s on 4 vCPUs (AMD EPYC).", "relaxations with a learned potential, and not DFT, 7 runs (111 atoms): 2 to 36 s each on one shared H100.", "r²SCAN+rVV10 relaxations of a coverage's candidates in our DFT code, with other functionals' single points, 3 runs (111 atoms): 566 to 1,802 s each on 16 vCPUs (AMD EPYC, AMD EPYC 9755, Intel Xeon 6975P-C).", "r²SCAN+rVV10 relaxations of the surfaces that products leave behind, in our DFT code, with other functionals' single points (108 atoms): 1,779 s on 16 vCPUs (AMD EPYC 9755).", "HSE06 single points in our DFT code, from r²SCAN+rVV10's states (111 atoms): 66 s on one H100.", "the RPA on PBEsol's orbitals, in our DFT code, 3 runs (2 to 111 atoms): 12 to 54 s each on one H100."]}